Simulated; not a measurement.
{"formula": "BaTi4Se8", "space_group": "R-3m", "property": "band gap", "method": {"name": "HSE06, without phonons or spin–orbit coupling", "program": "The DFT code, with its own PAW data", "known_error": "In our tests on 44 magnetic insulators of 3d metals, HSE06 missed the measured gap, mostly an edge of absorption, by 0.7 eV on average, and was usually too wide."}, "notes": ["HSE06 can hold up moments and open a false gap in a compound that is really a metal, as many with one d electron or a mixed valence are.", "The remaining notes are on the crystal's structure and ground state.", "Without a U, r²SCAN+rVV10 can turn an insulating sulfide or selenide with moments into a metal, as r²SCAN did GaV₄S₈ in our tests, though most such metals had no gap in HSE06 either."], "caution": "The crystal's structure or ground state is in some doubt; see the notes after the results.", "values": {"band_gap_eV": 0.13, "gap_type": null, "least_direct_gap_eV": null, "sizes_of_the_largest_moments_within_atomic_spheres_μB": {"Ti": 0.8}}, "structure": {"cell": {"a": 7.211, "c": 23.406}, "sites": [["Ba", "3a", 0, 0, 0], ["Ti", "3b", 0, 0, 0.5], ["Ti", "9d", 0.5, 0, 0.5], ["Se", "6c", 0, 0, 0.2311], ["Se", "18h", 0.1641, 0.8359, 0.5646]], "relaxed_in": "r²SCAN+rVV10", "starting_structure": "a calculated one from the Alexandria database"}, "ground_state": {"method": "r²SCAN+rVV10", "program": "dft", "energy_above_hull_meV_per_atom": 22, "band_gap_eV": 0.0, "magnetic_order": "ferromagnetic", "kind_of_order_is_decided_in_this_method": false}, "notes_on_the_results": {"notes": ["By itself the majority spin has a gap of 0.13 eV, and the minority spin one of 0.59.", "The band edges were sought over the whole zone, but the least direct gap wasn't.", "HSE06's state is the lowest that the DFT code found in a search among other orbitals, spin states and valences, in the ground state's cell and magnetic order.", "It lies 5.4 meV per atom below the state that HSE06 reaches without a search, which has no gap.", "Atoms of Ti whose moments are alike in size in r²SCAN+rVV10, at about 0.40 μB, have from 0.13 to 0.76 μB in it.", "Its electrons have less symmetry than the structure, which wasn't relaxed in that state.", "A distortion would probably widen the gap.", "The search can miss a lower state, and doesn't try orders of the charges or orbitals that need a larger cell.", "The gap is from a k-mesh of 50 points, and is 8% narrower on one of 147.", "The remaining notes are on the crystal's structure and ground state.", "The magnetic order is undecided, since the lowest states are too close to rank with confidence. DFT often gives a metal weak moments that the real one lacks, so this one's may not be real."]}, "run_times": {"this_property": ["HSE06 single point (13 atoms, 50 k-points, spin-polarised): 3.6 min on 16 vCPUs (Intel Xeon).", "HSE06 search for a lower state of the electrons (13 atoms, 50 k-points, spin-polarised): 37 min on 16 vCPUs (Intel Xeon).", "HSE06 single point with a search for the band edges (13 atoms, 50 k-points, spin-polarised): 37 s on 16 vCPUs (Intel Xeon).", "HSE06 single point with a search for the band edges, on a denser k-mesh (13 atoms, 147 k-points, spin-polarised): 2.4 min on 16 vCPUs (Intel Xeon).", "Together these used 12 vCPU-hours."]}}